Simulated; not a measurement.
{"formula": "ScAu8", "space_group": "I4/mmm", "property": "plasma frequency and Fermi velocity", "method": {"name": "r²SCAN", "program": "The DFT code and BoltzTraP2 26.3.1", "known_error": "In our tests on 28 metals, its plasma frequencies missed the measured ones by 13% in the median and were mostly too high, most of all in the magnets Fe and FeSn, at 1.7 and 2.6 times the measured."}, "notes": ["BoltzTraP2 interpolated the bands from 828 irreducible k-points. The sums over the Fermi surface are at 300 K, without spin–orbit coupling. The plasma frequency is Drude's, unscreened. All electrons are taken to have one mean free path λ, which isn't calculated. Correlations that make electrons heavier are left out."], "structure": {"cell": {"a": 8.755, "c": 4.177}, "sites": [["Sc", "2a", 0, 0, 0], ["Au", "8h", 0.3363, 0.3363, 0], ["Au", "8i", 0.3305, 0, 0]], "relaxed_in": "r²SCAN", "starting_structure": "a calculated one from the Alexandria database"}, "values": {"plasma_frequency_eV": 5.19, "rms_fermi_velocity_1e5_m_per_s": 6.81, "resistivity_times_mean_free_path_1e-16_ohm_m2": 13.4, "lowest_plasma_frequency_eV": 4.95, "highest_plasma_frequency_eV": 5.62, "resistivity_times_mean_free_path_along_best_axis_1e-16_ohm_m2": 12.0, "resistivity_times_mean_free_path_along_worst_axis_1e-16_ohm_m2": 14.2}, "ground_state": {"method": "r²SCAN", "program": "dft", "energy_above_hull_meV_per_atom": 50, "magnetic_order": "none"}, "notes_on_the_results": {"notes": ["The plasma frequency is 4.95 eV in the ab plane and 5.62 along c, with a root mean square of 5.19. On their own k-mesh, these sums have 0.39 states per eV and atom at the Fermi level.", "The resistivity times λ is 14.2 × 10⁻¹⁶ Ω m² in the ab plane and 12.0 along c, with a harmonic mean of 13.4."]}, "run_times": {"this_property": ["r²SCAN single point with band energies (9 atoms, 320 k-points, bands at 78 k-points): 21 s on 4 vCPUs (AMD EPYC).", "r²SCAN single point with band energies, 6 runs (9 atoms, 320 k-points): from 10 s (bands at 134 k-points) to 27 s (bands at 828 k-points) on 16 vCPUs (AMD EPYC), summing to 1.7 min.", "BoltzTraP2, band interpolation and Boltzmann transport, 4 runs (9 atoms): from 10 s (6 bands, 78 irreducible k-points) to 18 s (6 bands, 828 irreducible k-points) on 4 vCPUs (Intel Xeon), summing to 54 s.", "Together these used 32 vCPU-minutes."]}}